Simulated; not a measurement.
{"series": "Wet etching of ScCl₂(H₂O)–OSc(OH)₂(H₂O), with 3 further water molecules", "what_changes": "the etchant", "about": "These values are gathered from the members' own records, and the series may have further members that aren't given here. A pair of members is compared in the methods that have both. The methods disagree on it if two put it in opposite orders, each by more than any stated margin, and it's otherwise too close to tell if one is within that margin. Signs are counted likewise. A percentage is null where the mean size is within the margin. Agreement between methods doesn't show that they're right.", "quantities": [{"quantity": "the free-energy barrier at 25 °C, in kJ/mol, as the largest rise from the separate reactants, their complex or an intermediate", "methods_and_checks": ["Each cluster is a free molecule, whose name gives the bond that breaks after a dash, or as atoms 1 and 2 of its SMILES, and one step's rate isn't a film's etch rate. The functionals' values are def2-TZVPD single points by PySCF 2.15.1, in SMD water unless another continuum is named, on B3LYP-D4's structures, which a learned potential proposed, and with B3LYP-D4's vibrations. Any CCSD(T) is Psi4 1.11's DLPNO, with MP2's correction to the basis limit and ωB97M-V's solvation. The separate reactants are the cluster alone, and the etchant with its waters, each at 1 mol/L but for water, which is pure. Every method's barrier is along the path whose top is the lowest found by ωB97M-V, though it may start from a minimum beside that path, and every method's highest free energy is on that same path, which needn't be the lowest by the other methods. These calculations missed their check against measurements. ωB97M-V's barriers are 13 kJ/mol (17%) off on average for molecules in water, and order 49 of 53 clearly different pairs rightly, but its differences are about as far off as the measured ones are large. Against films' etch rates it's 27 kJ/mol (30%) off for Si, Ge and their compounds, and 44 (54%) too low for metals' oxides. It orders only 24 of 35 clear pairs of films rightly, and wrongly makes nitride faster than silica in dilute HF, and Ge slower than Si in H₂O₂.", "A metal starts with at most four neighbours here, fewer than it has in many solids, and so may react far more easily than its film. Its levels include its uptake of water, which is taken to be fast, so they aren't like for like with a nonmetal's. It can take up only the case's own few waters, which it shares with any second metal, so it may still have too few.", {"for": ["OH⁻", "H₃O⁺ (hydrolysis)"], "about": "Water's own path also runs in such a bath, so a barrier above water's doesn't mean that this etchant slows the step."}, {"for": ["HF with H₃O⁺", "HCl"], "about": "The etchant's parts start together, and the cost of bringing them together from a dilute bath is left out."}], "members": [{"member": "water", "note": "Hydrolysis. The cluster's form has OH(Sc) and OH(Sc)(Sc) in place of the named form's O(Sc)(Sc) and OH₂(Sc), since none was found that is clearly lower by ωB97M-V.", "ωB97M-V": 60.4, "r²SCAN-D4": 49.3, "LC-ωPBE-D3(BJ)": 56.6, "ωB97M-V in C-PCM": 64.9}, {"member": "OH⁻", "note": "Hydrolysis. The cluster's form has OH(Sc) and OH(Sc)(Sc) in place of the named form's O(Sc)(Sc) and OH₂(Sc), since none was found that is clearly lower by ωB97M-V.", "ωB97M-V": 54.2, "r²SCAN-D4": 43.7, "LC-ωPBE-D3(BJ)": 50.2, "ωB97M-V in C-PCM": 58.3}, {"member": "H₃O⁺ (hydrolysis)", "note": "Hydrolysis. The cluster's form has OH(Sc) and OH(Sc)(Sc) in place of the named form's O(Sc)(Sc) and OH₂(Sc), since none was found that is clearly lower by ωB97M-V.", "ωB97M-V": 59.2, "r²SCAN-D4": 49.6, "LC-ωPBE-D3(BJ)": 56.3, "ωB97M-V in C-PCM": 66.3}, {"member": "HF", "note": "Binding first. The cluster's form has OH(Sc) and OH(Sc)(Sc) in place of the named form's O(Sc)(Sc) and OH₂(Sc), since none was found that is clearly lower by ωB97M-V.", "ωB97M-V": 57.2, "r²SCAN-D4": 48.3, "LC-ωPBE-D3(BJ)": 55.3, "ωB97M-V in C-PCM": 64.3}, {"member": "F⁻", "note": "Binding first. The cluster's form has OH(Sc) and OH(Sc)(Sc) in place of the named form's O(Sc)(Sc) and OH₂(Sc), since none was found that is clearly lower by ωB97M-V. Its record lists a doubt.", "ωB97M-V": 51.1, "r²SCAN-D4": 41.4, "LC-ωPBE-D3(BJ)": 48.5, "ωB97M-V in C-PCM": 58.6}, {"member": "HF₂⁻", "note": "Binding first. The cluster's form has OH(Sc) and OH(Sc)(Sc) in place of the named form's O(Sc)(Sc) and OH₂(Sc), since none was found that is clearly lower by ωB97M-V.", "ωB97M-V": 54.9, "r²SCAN-D4": 47.5, "LC-ωPBE-D3(BJ)": 50.4, "ωB97M-V in C-PCM": 66.8}, {"member": "HF with H₃O⁺", "note": "Binding first. Its zero leaves out the coming together of HF and H₃O⁺ from a dilute bath, whose free energy is +21 kJ/mol by ωB97M-V at 1 mol/L, from three waters round each. The cluster's form has OH(Sc) and OH(Sc)(Sc) in place of the named form's O(Sc)(Sc) and OH₂(Sc), since none was found that is clearly lower by ωB97M-V.", "ωB97M-V": 44.4, "r²SCAN-D4": 41.8, "LC-ωPBE-D3(BJ)": 44.8, "ωB97M-V in C-PCM": 35.7}, {"member": "H₃PO₄", "note": "Binding first. The cluster's form has OH(Sc) and OH(Sc)(Sc) in place of the named form's O(Sc)(Sc) and OH₂(Sc), since none was found that is clearly lower by ωB97M-V.", "ωB97M-V": 46.3, "r²SCAN-D4": 37.1, "LC-ωPBE-D3(BJ)": 44.3, "ωB97M-V in C-PCM": 55.4}, {"member": "HCl", "note": "Binding first. Its zero leaves out the coming together of Cl⁻ and H₃O⁺ from a dilute bath, whose free energy is +22 kJ/mol by ωB97M-V at 1 mol/L, from three waters round each. The cluster's form has OH(Sc) and OH(Sc)(Sc) in place of the named form's O(Sc)(Sc) and OH₂(Sc), since none was found that is clearly lower by ωB97M-V.", "ωB97M-V": 62.1, "r²SCAN-D4": 52.1, "LC-ωPBE-D3(BJ)": 58.5, "ωB97M-V in C-PCM": 71.2}, {"member": "H₂O₂, keeping its O–O bond", "note": "Binding first. The cluster's form has OH(Sc) and OH(Sc)(Sc) in place of the named form's O(Sc)(Sc) and OH₂(Sc), since none was found that is clearly lower by ωB97M-V.", "ωB97M-V": 54.0, "r²SCAN-D4": 45.4, "LC-ωPBE-D3(BJ)": 49.8, "ωB97M-V in C-PCM": 53.4}]}, {"quantity": "the path's highest free energy above the separate reactants at 25 °C, in kJ/mol", "methods_and_checks": ["Each cluster is a free molecule, whose name gives the bond that breaks after a dash, or as atoms 1 and 2 of its SMILES, and one step's rate isn't a film's etch rate. The functionals' values are def2-TZVPD single points by PySCF 2.15.1, in SMD water unless another continuum is named, on B3LYP-D4's structures, which a learned potential proposed, and with B3LYP-D4's vibrations. Any CCSD(T) is Psi4 1.11's DLPNO, with MP2's correction to the basis limit and ωB97M-V's solvation. The separate reactants are the cluster alone, and the etchant with its waters, each at 1 mol/L but for water, which is pure. Every method's barrier is along the path whose top is the lowest found by ωB97M-V, though it may start from a minimum beside that path, and every method's highest free energy is on that same path, which needn't be the lowest by the other methods. These calculations missed their check against measurements. ωB97M-V's barriers are 13 kJ/mol (17%) off on average for molecules in water, and order 49 of 53 clearly different pairs rightly, but its differences are about as far off as the measured ones are large. Against films' etch rates it's 27 kJ/mol (30%) off for Si, Ge and their compounds, and 44 (54%) too low for metals' oxides. It orders only 24 of 35 clear pairs of films rightly, and wrongly makes nitride faster than silica in dilute HF, and Ge slower than Si in H₂O₂.", "A metal starts with at most four neighbours here, fewer than it has in many solids, and so may react far more easily than its film. Its levels include its uptake of water, which is taken to be fast, so they aren't like for like with a nonmetal's. It can take up only the case's own few waters, which it shares with any second metal, so it may still have too few.", {"for": ["OH⁻", "H₃O⁺ (hydrolysis)"], "about": "Water's own path also runs in such a bath, so a barrier above water's doesn't mean that this etchant slows the step."}, {"for": ["HF with H₃O⁺", "HCl"], "about": "The etchant's parts start together, and the cost of bringing them together from a dilute bath is left out."}], "members": [{"member": "water", "ωB97M-V": -54.7, "PBE0-D3(BJ)": -35.8, "r²SCAN-D4": -54.6, "LC-ωPBE-D3(BJ)": -46.8, "ωB97M-V in C-PCM": -89.1}, {"member": "OH⁻", "ωB97M-V": -87.3, "PBE0-D3(BJ)": -62.7, "r²SCAN-D4": -82.5, "LC-ωPBE-D3(BJ)": -72.5, "ωB97M-V in C-PCM": -134.1}, {"member": "H₃O⁺ (hydrolysis)", "ωB97M-V": -86.6, "PBE0-D3(BJ)": -66.0, "r²SCAN-D4": -79.9, "LC-ωPBE-D3(BJ)": -77.2, "ωB97M-V in C-PCM": -119.5}, {"member": "HF", "ωB97M-V": -79.9, "PBE0-D3(BJ)": -52.7, "r²SCAN-D4": -73.0, "LC-ωPBE-D3(BJ)": -68.3, "ωB97M-V in C-PCM": -110.6}, {"member": "F⁻", "ωB97M-V": -53.1, "PBE0-D3(BJ)": -27.7, "r²SCAN-D4": -51.7, "LC-ωPBE-D3(BJ)": -36.3, "ωB97M-V in C-PCM": -96.9}, {"member": "HF₂⁻", "ωB97M-V": -69.2, "PBE0-D3(BJ)": -52.0, "r²SCAN-D4": -71.8, "LC-ωPBE-D3(BJ)": -61.5, "ωB97M-V in C-PCM": -116.5}, {"member": "HF with H₃O⁺", "ωB97M-V": -155.3, "PBE0-D3(BJ)": -112.8, "r²SCAN-D4": -130.3, "LC-ωPBE-D3(BJ)": -138.2, "ωB97M-V in C-PCM": -188.3}, {"member": "H₃PO₄", "ωB97M-V": -101.4, "PBE0-D3(BJ)": -88.5, "r²SCAN-D4": -99.4, "LC-ωPBE-D3(BJ)": -99.5, "ωB97M-V in C-PCM": -122.2}, {"member": "HCl", "ωB97M-V": -91.0, "PBE0-D3(BJ)": -66.7, "r²SCAN-D4": -78.2, "LC-ωPBE-D3(BJ)": -82.3, "ωB97M-V in C-PCM": -127.0}, {"member": "H₂O₂, keeping its O–O bond", "ωB97M-V": -65.8, "PBE0-D3(BJ)": -44.1, "r²SCAN-D4": -72.8, "LC-ωPBE-D3(BJ)": -53.7, "ωB97M-V in C-PCM": -104.1}], "agreement": {"margin": 4.0, "all methods": {"on_each_member's_sign": {"agree": 10, "disagree": 0}, "on_each_pair's_order": {"agree": 34, "disagree": 6, "too_close_to_tell": 5}}, "PBE0-D3(BJ) against ωB97M-V": {"on_each_member's_sign": {"agree": 10, "disagree": 0}, "on_each_pair's_order": {"agree": 39, "disagree": 0, "too_close_to_tell": 6}, "mean_difference": 23.5, "mean_absolute_difference_as_percent_of_the_mean_size": 27.9, "mean_absolute_difference_in_changes_between_members_as_percent_of_their_mean_size": 26.7}, "r²SCAN-D4 against ωB97M-V": {"on_each_member's_sign": {"agree": 10, "disagree": 0}, "on_each_pair's_order": {"agree": 38, "disagree": 0, "too_close_to_tell": 7}, "mean_difference": 5.01, "mean_absolute_difference_as_percent_of_the_mean_size": 8.2, "mean_absolute_difference_in_changes_between_members_as_percent_of_their_mean_size": 31.3}, "LC-ωPBE-D3(BJ) against ωB97M-V": {"on_each_member's_sign": {"agree": 10, "disagree": 0}, "on_each_pair's_order": {"agree": 41, "disagree": 0, "too_close_to_tell": 4}, "mean_difference": 10.8, "mean_absolute_difference_as_percent_of_the_mean_size": 12.8, "mean_absolute_difference_in_changes_between_members_as_percent_of_their_mean_size": 17.3}, "ωB97M-V in C-PCM against ωB97M-V": {"on_each_member's_sign": {"agree": 10, "disagree": 0}, "on_each_pair's_order": {"agree": 36, "disagree": 3, "too_close_to_tell": 6}, "mean_difference": -36.4, "mean_absolute_difference_as_percent_of_the_mean_size": 43.1, "mean_absolute_difference_in_changes_between_members_as_percent_of_their_mean_size": 29.5}}}, {"quantity": "the free energy of the whole reaction with the neutral reagent, between separate molecules with no explicit water at 25 °C, in kJ/mol", "methods_and_checks": ["Each cluster is a free molecule, whose name gives the bond that breaks after a dash, or as atoms 1 and 2 of its SMILES, and one step's rate isn't a film's etch rate. The functionals' values are def2-TZVPD single points by PySCF 2.15.1, in SMD water unless another continuum is named, on B3LYP-D4's structures, which a learned potential proposed, and with B3LYP-D4's vibrations. Any CCSD(T) is Psi4 1.11's DLPNO, with MP2's correction to the basis limit and ωB97M-V's solvation. The separate reactants are the cluster alone, and the etchant with its waters, each at 1 mol/L but for water, which is pure.", "Against eight measured equilibria, ωB97M-V's net reactions are 28 kJ/mol (109%) too favourable for the four in which HF replaces a borate's OH, and 6 (47%) off on average for the rest.", {"for": ["HF"], "about": "Against the NBS tables (Wagman et al., J. Phys. Chem. Ref. Data 11, Suppl. 2, 1982), ωB97M-V in SMD hydrates a lone HF 14 kJ/mol (43%) too weakly, and a water 4 kJ/mol (16%) too strongly, which by itself makes the side with HF too high."}], "members": [{"member": "water", "note": "The form of [OH][Sc]([OH])(<-[OH2])[O][Sc](<-[OH2])([Cl])[Cl] that is used has OH(Sc) and OH(Sc)(Sc) in place of the named form's O(Sc)(Sc) and OH₂(Sc), since none was found that is clearly lower by ωB97M-V.", "ωB97M-V": 34.6, "PBE0-D3(BJ)": 41.3, "r²SCAN-D4": 37.8, "LC-ωPBE-D3(BJ)": 38.9, "CCSD(T)": 37.1, "ωB97M-V in C-PCM": 33.8}, {"member": "HF", "note": "The form of [OH][Sc]([OH])(<-[OH2])[O][Sc](<-[OH2])([Cl])[Cl] that is used has OH(Sc) and OH(Sc)(Sc) in place of the named form's O(Sc)(Sc) and OH₂(Sc), since none was found that is clearly lower by ωB97M-V.", "ωB97M-V": -19.4, "PBE0-D3(BJ)": -13.2, "r²SCAN-D4": -19.2, "LC-ωPBE-D3(BJ)": -18.1, "CCSD(T)": -15.2, "ωB97M-V in C-PCM": -9.8}, {"member": "H₃PO₄", "note": "The form of [OH][Sc]([OH])(<-[OH2])[O][Sc](<-[OH2])([Cl])[Cl] that is used has OH(Sc) and OH(Sc)(Sc) in place of the named form's O(Sc)(Sc) and OH₂(Sc), since none was found that is clearly lower by ωB97M-V.", "ωB97M-V": 7.4, "PBE0-D3(BJ)": 9.1, "r²SCAN-D4": 8.5, "LC-ωPBE-D3(BJ)": 8.7, "CCSD(T)": 6.8, "ωB97M-V in C-PCM": 11.5}, {"member": "HCl", "note": "The form of [OH][Sc]([OH])(<-[OH2])[O][Sc](<-[OH2])([Cl])[Cl] that is used has OH(Sc) and OH(Sc)(Sc) in place of the named form's O(Sc)(Sc) and OH₂(Sc), since none was found that is clearly lower by ωB97M-V.", "ωB97M-V": -4.7, "PBE0-D3(BJ)": -4.1, "r²SCAN-D4": -4.5, "LC-ωPBE-D3(BJ)": 1.6, "CCSD(T)": -7.3, "ωB97M-V in C-PCM": 4.1}, {"member": "H₂O₂, keeping its O–O bond", "note": "The form of [OH][Sc]([OH])(<-[OH2])[O][Sc](<-[OH2])([Cl])[Cl] that is used has OH(Sc) and OH(Sc)(Sc) in place of the named form's O(Sc)(Sc) and OH₂(Sc), since none was found that is clearly lower by ωB97M-V.", "ωB97M-V": 22.7, "PBE0-D3(BJ)": 29.0, "r²SCAN-D4": 16.9, "LC-ωPBE-D3(BJ)": 30.2, "CCSD(T)": 21.5, "ωB97M-V in C-PCM": 23.9}], "agreement": {"margin": 4.0, "all methods": {"on_each_member's_sign": {"agree": 4, "disagree": 1}, "on_each_pair's_order": {"agree": 10, "disagree": 0}}, "PBE0-D3(BJ) against ωB97M-V": {"on_each_member's_sign": {"agree": 5, "disagree": 0}, "on_each_pair's_order": {"agree": 10, "disagree": 0}, "mean_difference": 4.3, "mean_absolute_difference_as_percent_of_the_mean_size": 24.2, "mean_absolute_difference_in_changes_between_members_as_percent_of_their_mean_size": 12.4}, "r²SCAN-D4 against ωB97M-V": {"on_each_member's_sign": {"agree": 5, "disagree": 0}, "on_each_pair's_order": {"agree": 10, "disagree": 0}, "mean_difference": -0.22, "mean_absolute_difference_as_percent_of_the_mean_size": 11.8, "mean_absolute_difference_in_changes_between_members_as_percent_of_their_mean_size": 14.0}, "LC-ωPBE-D3(BJ) against ωB97M-V": {"on_each_member's_sign": {"agree": 4, "disagree": 0, "too_close_to_tell": 1}, "on_each_pair's_order": {"agree": 10, "disagree": 0}, "mean_difference": 4.14, "mean_absolute_difference_as_percent_of_the_mean_size": 23.3, "mean_absolute_difference_in_changes_between_members_as_percent_of_their_mean_size": 12.9}, "CCSD(T) against ωB97M-V": {"on_each_member's_sign": {"agree": 5, "disagree": 0}, "on_each_pair's_order": {"agree": 10, "disagree": 0}, "mean_difference": 0.46, "mean_absolute_difference_as_percent_of_the_mean_size": 12.5, "mean_absolute_difference_in_changes_between_members_as_percent_of_their_mean_size": 12.8}, "ωB97M-V in C-PCM against ωB97M-V": {"on_each_member's_sign": {"agree": 4, "disagree": 1}, "on_each_pair's_order": {"agree": 10, "disagree": 0}, "mean_difference": 4.58, "mean_absolute_difference_as_percent_of_the_mean_size": 27.6, "mean_absolute_difference_in_changes_between_members_as_percent_of_their_mean_size": 21.0}}}]}